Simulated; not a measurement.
{"material": "amorphous Al₀.₈Ge₀.₂O₁.₆ on 4H-SiC", "family": "amorphous insulators on GaN and silicon carbide", "design": {"channel": "4H-SiC", "host": "Al", "guest": "Ge", "share": 0.2, "nitrogen": 0}, "what": "one cell of amorphous Al₀.₈Ge₀.₂O₁.₆", "formula": "Al36Ge9O72", "method": "Quenched from the melt with the learned potential PET-MAD, which also gave the vibrations, and relaxed with its cell in r²SCAN (our DFT code). The gap with vibrations is from one snapshot, so its difference from the gap at rest is noisy. A gap is at Γ. It passes over one filled level for every 20 anions, and up to as many empty ones that are spread over fewer than ten atoms. Our DFT code is version 0.2.0, and VASP is version 6.6.1, in our patched build r10. PET-MAD gives forces in two ways, as the gradient of its energy and by a quicker direct prediction, which needn't agree with it. This cell was quenched with the gradient, and the glasses in the method's own check against measurements with the direct forces. The optical permittivity is from r²SCAN in VASP.", "check_against_measurements": {"summary": "Barriers for holes were compared with 18 photoemission values from three groups, mostly of simple oxides on GaN. A change of insulator within one group's values was 0.63 eV off, against 1.03 eV for predicting no change, but among the metal oxides alone it was hardly better than predicting no change. Barriers for electrons failed the same check (1.6 eV off, no better than no change), and oxynitrides, the interface's own dipole and the other properties are unchecked.", "properties": {"barrier for holes": {"bar": "missed, with an error in a change of 0.63 eV, where 0.5 was allowed and predicting no change gives 1.03", "least_change_taken_as_resolved": "0.65 eV"}}, "failed": {"barrier for electrons": "an error in a change of 1.63 eV, against a bar of 0.50 and 1.60 for predicting no change"}}, "known_limit": "Against 12 measured cases on GaN and SiC, ten of this method's conduction edges were within about 0.8 eV, as often high as low. MgO's was about 3 eV too low, and that of an oxide of Al and Ti 1.5 eV too high. So a change in the barrier for electrons between insulators was no better than predicting none.", "caveats": ["By our own rule, a cell is partly crystallised if its cations' strongest Bragg peak is over half a perfect crystal's. Glassy ones have 0.15 to 0.4 of it, and some lie between.", "The hybrid's gaps of these glasses can miss those of real films by about 2 eV either way. Silica's is 9.9 eV against a measured 8.9 (Afanas'ev and Stesmans, 2000), and MgO's barriers on GaN are 2.3 eV for holes and 0.1 for electrons, against a measured 1.2 and 2.8 (Supardan and colleagues, 2019)."], "quench_ps": 14.4, "partly_crystallised": false, "density_g_cm3": 3.468, "optical_permittivity_zz": 2.857, "gap_ev": {"r2scan": 3.823, "hse06": 4.969, "dielectric_dependent_pbe0": 6.755, "dielectric_dependent_pbe0_with_vibrations": 6.271}, "cations": {"Al": {"anions_around": 4.667, "median_bond_angstrom": 1.813}, "Ge": {"anions_around": 4.667, "median_bond_angstrom": 1.807}}, "largest_force_left_ev_angstrom": 0.03, "structure_from_learned_potential": {"lattice_angstrom": [[11.069, 0.0, 0.0], [0.0, 11.069, 0.0], [0.0, 0.0, 11.069]], "sites_fractional": [["O", 0.8238, 0.1271, 0.2844], ["O", 0.4587, 0.1221, 0.8036], ["O", 0.574, 0.0483, 0.2558], ["O", 0.2364, 0.5245, 0.9494], ["O", 0.8583, 0.2248, 0.5146], ["O", 0.5506, 0.8632, 0.0699], ["O", 0.8903, 0.8079, 0.747], ["Al", 0.7304, 0.0082, 0.2685], ["O", 0.1612, 0.3003, 0.1786], ["O", 0.1099, 0.9744, 0.5916], ["O", 0.3836, 0.6785, 0.0793], ["O", 0.5265, 0.7752, 0.4403], ["O", 0.3157, 0.0982, 0.415], ["O", 0.3014, 0.9023, 0.7315], ["Al", 0.141, 0.213, 0.9248], ["O", 0.4601, 0.4724, 0.9836], ["Al", 0.538, 0.6096, 0.4083], ["Al", 0.4208, 0.7914, 0.9744], ["O", 0.7169, 0.6314, 0.3683], ["Ge", 0.1022, 0.3301, 0.4371], ["O", 0.2579, 0.8047, 0.9597], ["Al", 0.5943, 0.3308, 0.4135], ["Ge", 0.4878, 0.9402, 0.7795], ["Al", 0.6011, 0.4507, 0.9216], ["Al", 0.3753, 0.7899, 0.3861], ["O", 0.9863, 0.3324, 0.3306], ["Al", 0.1717, 0.0416, 0.4436], ["O", 0.3009, 0.4675, 0.7078], ["O", 0.673, 0.1954, 0.7051], ["Al", 0.3758, 0.1282, 0.9445], ["Al", 0.3481, 0.4313, 0.8666], ["Al", 0.0506, 0.5263, 0.9313], ["O", 0.1447, 0.7396, 0.1841], ["O", 0.4704, 0.2795, 0.3234], ["Ge", 0.8202, 0.7535, 0.3759], ["Ge", 0.4698, 0.96, 0.172], ["Al", 0.5144, 0.1937, 0.1998], ["O", 0.1095, 0.1844, 0.4943], ["O", 0.3725, 0.8734, 0.2501], ["O", 0.6536, 0.9452, 0.8447], ["Al", 0.9802, 0.8233, 0.8848], ["O", 0.3662, 0.6273, 0.3833], ["Al", 0.8095, 0.4757, 0.7942], ["O", 0.7415, 0.979, 0.5945], ["O", 0.0733, 0.481, 0.7795], ["Al", 0.5816, 0.6699, 0.7355], ["O", 0.2598, 0.3707, 0.4132], ["O", 0.3179, 0.4741, 0.187], ["O", 0.7515, 0.7341, 0.0036], ["Al", 0.2008, 0.6784, 0.0374], ["Al", 0.1641, 0.5397, 0.6643], ["Al", 0.9022, 0.0386, 0.0344], ["Al", 0.0286, 0.3448, 0.7072], ["O", 0.5415, 0.4625, 0.4847], ["O", 0.9019, 0.7528, 0.5055], ["O", 0.7157, 0.3439, 0.8917], ["O", 0.4797, 0.6083, 0.6392], ["Al", 0.2065, 0.4219, 0.0822], ["O", 0.4093, 0.9551, 0.9228], ["O", 0.6048, 0.2612, 0.0993], ["Al", 0.0423, 0.0568, 0.7159], ["Al", 0.797, 0.2123, 0.8136], ["O", 0.8805, 0.332, 0.7513], ["O", 0.5002, 0.7706, 0.8337], ["O", 0.2643, 0.8597, 0.4716], ["O", 0.4154, 0.1014, 0.1057], ["Al", 0.8455, 0.2635, 0.3568], ["Al", 0.4489, 0.5445, 0.1288], ["O", 0.0922, 0.9797, 0.3192], ["O", 0.0736, 0.3558, 0.978], ["O", 0.8505, 0.554, 0.6677], ["O", 0.5135, 0.9435, 0.6264], ["O", 0.0901, 0.5419, 0.1003], ["Ge", 0.74, 0.1385, 0.5663], ["O", 0.6843, 0.4915, 0.0698], ["Al", 0.7458, 0.2842, 0.0419], ["O", 0.0066, 0.9178, 0.0769], ["Al", 0.2318, 0.932, 0.8746], ["O", 0.0779, 0.9379, 0.8235], ["O", 0.8638, 0.5711, 0.1888], ["Ge", 0.2082, 0.842, 0.6165], ["O", 0.0925, 0.2051, 0.7667], ["O", 0.3002, 0.2869, 0.9365], ["O", 0.5527, 0.5485, 0.2515], ["Ge", 0.0147, 0.2839, 0.1253], ["O", 0.766, 0.9693, 0.1167], ["Al", 0.8406, 0.7025, 0.6391], ["O", 0.8886, 0.5233, 0.9269], ["O", 0.8831, 0.0823, 0.7381], ["Al", 0.263, 0.5157, 0.3319], ["O", 0.8658, 0.3243, 0.1365], ["Al", 0.6232, 0.8677, 0.537], ["O", 0.111, 0.5489, 0.345], ["O", 0.7272, 0.8861, 0.3738], ["O", 0.9413, 0.7649, 0.2697], ["O", 0.663, 0.5603, 0.8223], ["O", 0.6261, 0.1834, 0.4682], ["O", 0.725, 0.3739, 0.3316], ["Al", 0.3611, 0.2418, 0.4395], ["Al", 0.8051, 0.5924, 0.0396], ["Al", 0.7968, 0.9422, 0.7529], ["Al", 0.0234, 0.6137, 0.2303], ["O", 0.0847, 0.4163, 0.5729], ["Al", 0.5145, 0.2343, 0.7101], ["O", 0.4322, 0.286, 0.581], ["O", 0.0254, 0.1474, 0.0391], ["Ge", 0.0602, 0.8713, 0.2157], ["O", 0.2261, 0.0788, 0.9311], ["O", 0.4972, 0.3805, 0.78], ["O", 0.1608, 0.6955, 0.644], ["Ge", 0.7063, 0.8814, 0.9937], ["Al", 0.4469, 0.4554, 0.628], ["O", 0.8565, 0.9301, 0.9181], ["O", 0.6833, 0.7546, 0.6402], ["Al", 0.7159, 0.5126, 0.2431], ["O", 0.8049, 0.1543, 0.9638], ["O", 0.0564, 0.694, 0.9357]]}, "structure_after_r2scan": {"lattice_angstrom": [[11.404, 0.3, -0.051], [0.3, 10.817, 0.038], [-0.051, 0.038, 10.787]], "sites_fractional": [["O", 0.8338, 0.1216, 0.258], ["O", 0.471, 0.1302, 0.8161], ["O", 0.5703, 0.0494, 0.2558], ["O", 0.2321, 0.5268, 0.9612], ["O", 0.8702, 0.2071, 0.5064], ["O", 0.5473, 0.8626, 0.0665], ["O", 0.8925, 0.803, 0.7598], ["Al", 0.7236, 0.0189, 0.28], ["O", 0.1698, 0.2893, 0.1891], ["O", 0.0914, 0.9746, 0.576], ["O", 0.3757, 0.6889, 0.0851], ["O", 0.5219, 0.7845, 0.438], ["O", 0.3238, 0.0921, 0.4151], ["O", 0.2818, 0.9023, 0.7155], ["Al", 0.0966, 0.185, 0.9234], ["O", 0.4663, 0.5008, 0.9795], ["Al", 0.5338, 0.6114, 0.4301], ["Al", 0.4155, 0.7952, 0.9701], ["O", 0.7181, 0.6325, 0.3809], ["Ge", 0.113, 0.346, 0.4152], ["O", 0.2544, 0.8098, 0.9496], ["Al", 0.6021, 0.3196, 0.4071], ["Ge", 0.4994, 0.9497, 0.7862], ["Al", 0.6011, 0.4613, 0.9176], ["Al", 0.3739, 0.7973, 0.3846], ["O", 0.9838, 0.3351, 0.3168], ["Al", 0.18, 0.0421, 0.4294], ["O", 0.3083, 0.4806, 0.7089], ["O", 0.6774, 0.2041, 0.6993], ["Al", 0.3696, 0.1407, 0.9455], ["Al", 0.3557, 0.4442, 0.8721], ["Al", 0.0514, 0.519, 0.9367], ["O", 0.1416, 0.7147, 0.1846], ["O", 0.4745, 0.2763, 0.3259], ["Ge", 0.8209, 0.7494, 0.3799], ["Ge", 0.4703, 0.9606, 0.1738], ["Al", 0.5108, 0.1983, 0.1914], ["O", 0.1175, 0.1922, 0.4664], ["O", 0.3677, 0.881, 0.2448], ["O", 0.6517, 0.9439, 0.8501], ["Al", 0.9811, 0.8321, 0.9071], ["O", 0.3646, 0.6305, 0.3862], ["Al", 0.8077, 0.4765, 0.794], ["O", 0.7382, 0.9731, 0.6037], ["O", 0.0768, 0.4776, 0.7791], ["Al", 0.5813, 0.675, 0.7247], ["O", 0.274, 0.3744, 0.423], ["O", 0.3233, 0.4706, 0.1853], ["O", 0.7471, 0.7266, 0.007], ["Al", 0.2093, 0.6827, 0.0316], ["Al", 0.1628, 0.5338, 0.6604], ["Al", 0.8868, 0.0466, 0.0632], ["Al", 0.0212, 0.3484, 0.6992], ["O", 0.5496, 0.4501, 0.4874], ["O", 0.9033, 0.7535, 0.5111], ["O", 0.7162, 0.3519, 0.8883], ["O", 0.4887, 0.6141, 0.6157], ["Al", 0.2275, 0.3913, 0.0751], ["O", 0.3989, 0.9586, 0.9136], ["O", 0.6045, 0.267, 0.0996], ["Al", 0.0264, 0.0522, 0.7038], ["Al", 0.7946, 0.2159, 0.818], ["O", 0.8812, 0.3293, 0.7535], ["O", 0.4983, 0.7719, 0.8284], ["O", 0.2536, 0.8635, 0.461], ["O", 0.4144, 0.1059, 0.1042], ["Al", 0.8543, 0.2565, 0.346], ["Al", 0.4472, 0.552, 0.137], ["O", 0.0986, 0.9783, 0.3043], ["O", 0.0923, 0.3397, 0.9709], ["O", 0.853, 0.5477, 0.6627], ["O", 0.513, 0.9531, 0.6283], ["O", 0.0616, 0.4966, 0.1107], ["Ge", 0.7546, 0.1317, 0.5692], ["O", 0.6887, 0.4875, 0.073], ["Al", 0.7426, 0.2993, 0.0491], ["O", 0.9978, 0.9078, 0.0772], ["Al", 0.2281, 0.9417, 0.8616], ["O", 0.0696, 0.9487, 0.8309], ["O", 0.857, 0.573, 0.2017], ["Ge", 0.1916, 0.8399, 0.6057], ["O", 0.0756, 0.1966, 0.7564], ["O", 0.331, 0.3057, 0.9617], ["O", 0.553, 0.5565, 0.2588], ["Ge", 0.0214, 0.3095, 0.1349], ["O", 0.7578, 0.9601, 0.1303], ["Al", 0.8428, 0.7021, 0.6459], ["O", 0.8917, 0.5221, 0.9255], ["O", 0.8723, 0.0812, 0.7349], ["Al", 0.2717, 0.5153, 0.3333], ["O", 0.87, 0.336, 0.1246], ["Al", 0.6221, 0.874, 0.5335], ["O", 0.116, 0.5243, 0.3481], ["O", 0.7251, 0.8885, 0.3817], ["O", 0.9471, 0.7571, 0.2773], ["O", 0.664, 0.5664, 0.8154], ["O", 0.6514, 0.1645, 0.4489], ["O", 0.7286, 0.368, 0.3298], ["Al", 0.3682, 0.2361, 0.4425], ["Al", 0.8082, 0.5832, 0.0452], ["Al", 0.7951, 0.939, 0.7637], ["Al", 0.018, 0.5969, 0.2329], ["O", 0.0871, 0.4158, 0.5668], ["Al", 0.524, 0.2377, 0.7163], ["O", 0.4399, 0.28, 0.5845], ["O", 0.0111, 0.1471, 0.0538], ["Ge", 0.0602, 0.8578, 0.2175], ["O", 0.2256, 0.094, 0.9233], ["O", 0.5023, 0.3901, 0.781], ["O", 0.1508, 0.6906, 0.6272], ["Ge", 0.7049, 0.879, 0.0025], ["Al", 0.4496, 0.4562, 0.6244], ["O", 0.8473, 0.9337, 0.9291], ["O", 0.6852, 0.754, 0.6371], ["Al", 0.7124, 0.5181, 0.2529], ["O", 0.7957, 0.1578, 0.9721], ["O", 0.0586, 0.6903, 0.9491]]}, "run_times": ["r²SCAN and HSE06 on the channel's crystal in our DFT code (8 atoms): 8 s on 16 vCPUs (Intel Xeon).", "melt and quench of the insulator on the channel with PET-MAD, 10 runs (297 atoms): 915 to 1,976 s each on 16 vCPUs (AMD EPYC, Intel Xeon).", "r²SCAN relaxation of the stack in our DFT code, 10 runs (393 atoms): 153 to 537 s each on 16 vCPUs (AMD EPYC, Intel Xeon).", "melt, quench and vibrations of the glass with PET-MAD, on its energy's gradient, 6 runs (117 atoms): 3,536 to 3,741 s each on 4 vCPUs (AMD EPYC).", "r²SCAN relaxation of the glass in our DFT code, 6 runs (117 atoms): 115 to 601 s each on 16 vCPUs (AMD EPYC, Intel Xeon).", "levels of the glass in our DFT code, once with HSE06 and twice with dielectric-dependent PBE0, 6 runs (117 atoms): 158 to 299 s each on 16 vCPUs (AMD EPYC, Intel Xeon)."]}